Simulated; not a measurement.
{"formula": "NaEuSiO4", "space_group": "Pnma", "property": "magnetic ground state among collinear orders", "method": {"name": "r²SCAN", "program": "dft", "known_error": "On compounds whose moments are Eu's in our tests, it told rightly whether a magnet has a net moment or is an antiferromagnet in 40 of 65, gave a net moment to 25 of the 51 antiferromagnets, and gave moments to all 6 that have no magnetic order. Its competing phases and elements may have used any of our builds. Put on one zero, their energies agreed within 0.13 meV per atom in nine of ten, but about one magnetic run in fifty ended in another state."}, "notes": ["The moments are spins alone, and a site's is that within a sphere whose radius is about 0.4 of its atom's shortest bond.", "A label such as O1 counts that element's sites, in the structure's order.", "r²SCAN puts Eu's filled 4f levels too high, which narrows the gap of a compound of divalent Eu or closes it, and its volume can be 5% too small. It also binds trivalent Eu too weakly, by about 0.6 eV for each Eu atom beyond its usual error, in our test against measurement.", "Beside the open 4f shell of trivalent Ce, Eu or Yb, the gap in r²SCAN usually opens at the 4f levels, and was 4 to 8 times too narrow in our tests on five oxides."], "caution": "Some of these results are doubtful; see the notes after them.", "values": {"magnetic_order": "ferromagnetic", "kind_of_order_is_decided_in_this_method": true, "net_moment_μB_per_formula_unit": 6.0, "magnetisation_T": 0.74, "site_moments_μB": {"Eu": 5.92, "O1": -0.04}, "list_of_orders": [{"order": "parallel spins", "energy_meV_per_magnetic_atom": 0}, {"order": "spins opposed in none of the Eu–Eu pairs at 4.23 Å, all at 5.94 Å and all at 6.13 Å", "energy_meV_per_magnetic_atom": 1.4}, {"order": "spins opposed in half of the Eu–Eu pairs at 4.23 Å, half at 5.94 Å and none at 6.13 Å", "energy_meV_per_magnetic_atom": 2.0}, {"order": "spins opposed in half of the Eu–Eu pairs at 4.23 Å, half at 5.94 Å and half at 6.13 Å", "energy_meV_per_magnetic_atom": 2.4}, {"order": "spins opposed in all of the Eu–Eu pairs at 4.23 Å, all at 5.94 Å and none at 6.13 Å", "energy_meV_per_magnetic_atom": 4.2}]}, "structure": {"cell": {"a": 11.26, "b": 6.59, "c": 5.122}, "sites": [["Na", "4a", 0, 0, 0], ["Eu", "4c", 0.2193, 0.25, 0.4859], ["Si", "4c", 0.404, 0.25, 0.9319], ["O", "4c", 0.0396, 0.25, 0.6778], ["O", "4c", 0.3942, 0.25, 0.2468], ["O", "8d", 0.1662, 0.5559, 0.2961]], "relaxed_in": "r²SCAN", "starting_structure": "a guess, made by putting other elements into another crystal's structure, and relaxing or resizing it with learned potentials"}, "ground_state": {"method": "r²SCAN", "program": "dft", "energy_above_hull_meV_per_atom": 0}, "notes_on_the_results": {"notes": ["By their coarse meshes of k-points, the list's energies can be several meV off.", "Learned potentials relaxed some other structures of this formula and put them higher, and DFT didn't calculate them, so one may still be lower.", "Its Eu has a moment of about 6 μB, which marks it as trivalent, or nearly so. The real trivalent ion has no moment in its ground state, since its orbital moment, which is left out here, cancels its spin. r²SCAN also puts its one empty majority-spin 4f level at or just above the Fermi level, which closes any real gap or makes it far too narrow.", "This is the lowest state found from 15 collinear starts. The list's distances and energies, per Eu, are from rougher runs with fewer k-points, on the structure relaxed from parallel spins. With the full k-points, and relaxed only where that promised a gain, the best other state lies 1.5 meV per Eu higher. The list leaves out further states, from +2.4 up."]}}